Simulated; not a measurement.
{"formula": "LaSe2", "space_group": "P2_1/c", "property": "point defect", "of": {"defect": "Sb on Se's site", "site": ["Se", "4e", 0.4978, 0.6762, 0.384]}, "method": {"name": "r²SCAN+rVV10 supercell at one k-point, searched from several starting structures in PBEsol, corrected for its size, and set against HSE06's band edges", "program": "VASP 6.6.1, with our DFT code for the band edges and the permittivity, and pydefect 0.10.1 for the correction", "known_error": "Twenty-four acceptors' levels were 0.26 eV from measured ones on average, and mostly too deep; formation energies were 0.5 eV off for Schottky and Frenkel pairs, nearly all in halides, and a like calculation of neutral oxygen vacancies was 0.8 eV off."}, "notes": ["Charges from +1 to −1 were calculated, in a supercell of 48 atoms whose images lie 12.0 Å apart. There, at one mean-value k-point, away from Γ, VASP relaxed seven defect structures with PBEsol, and then, with r²SCAN+rVV10, the best at each charge that the defect held. A relaxation stops, often at its first step in the second functional, once it is predicted to gain under 4 meV more in the first or 8 meV in the second, and that gain is counted. One that runs out of steps may have up to 50 meV left. The size correction (after Kumagai and Oba) uses a static permittivity of 17 to 41 by axis. Of two sites it is on the one that is lowest at a charge of −1, by 2.20 eV in PBEsol. Its other charges were started only there, and on another site its levels may differ.", "Only the nearest neighbours are listed, so longer bonds may be left out."], "caution": "Some of these results are doubtful; see the notes after them.", "structure": {"cell": {"a": 8.585, "b": 4.262, "c": 8.516, "beta": 90.16}, "sites": [["La", "4e", 0.2236, 0.2211, 0.3727], ["Se", "4e", 0.1344, 0.7418, 0.1253], ["Se", "4e", 0.4978, 0.6762, 0.384]], "relaxed_in": "r²SCAN+rVV10", "starting_structure": "a calculated one from the Materials Project"}, "values": {"host_band_gap_eV": 0.68, "stable_charges": [0, -1], "further_charges_may_be_stable": true, "transition_levels": [{"charges": "0/-1", "above_valence_band_eV": null, "below_conduction_band_eV": null}], "formation_energy_with_fermi_level_at_valence_band_top_eV": {"0": null, "-1": 1.02}, "formation_energy_with_fermi_level_in_mid_gap_eV": 0.68, "growth_for_these_energies": {"favours_the_defect": "most", "chemical_potentials_from_elements_at_0_K_eV": {"Sb": -0.24, "Se": -0.32}, "in_equilibrium_with": ["solid La₁₀Se₁₉ from the Materials Project", "solid Sb₂Se₃ from the Materials Project"]}}, "ground_state": {"method": "r²SCAN+rVV10", "program": "our DFT code", "energy_above_hull_meV_per_atom": 0, "magnetic_order": "none"}, "notes_on_the_results": {"notes": ["Aligned by the mean electrostatic potential, HSE06's valence-band top lies 0.18 eV below r²SCAN+rVV10's, and its conduction-band bottom 0.05 eV above r²SCAN+rVV10's, whose gap is 0.44 eV with the supercell's settings. Unless it is said below, a deep level stays put while those edges move, so its depth changes by that edge's shift.", "The level (0/−1) isn't settled: at a charge of 0, the search for a trapped hole found only one that has at most a quarter of its orbital on any one atom, and whose depth this method can't give. It isn't known whether the defect can turn positive.", "At a charge of −1, it has 4 Se at 2.70 to 2.96 Å and 1 La at 3.25 Å, where Se had 2 Se at 2.48 to 3.12 Å and 1 La at 3.05 Å.", "Much of the conduction-band bottom lies on La, whose 4f levels r²SCAN+rVV10 misplaces, so the defect's levels are less sure than usual.", "These further numbers aren't settled. A state at a charge of 0 isn't counted, since a carrier might trap itself more deeply. If it is counted, then by r²SCAN+rVV10's own states, at +1, 0 and −1, (0/−1) lies 0.09 eV inside the valence band. A carrier in a wide orbital is counted from its band edge there, and moves with it from r²SCAN to HSE06. The energy of a hole in a wide orbital depends on the cell. At its one k-point, the perfect crystal's highest filled level lies 0.39 eV below the valence-band top. At a charge of 0 the search for a trapped hole found one that is bound by 0.09 eV, but only 22% of it lies on its leading atom. The distortion that traps the hole costs 0.27 eV, so that its light would peak at 0.31 eV.", "These numbers aren't settled, and are only for information. With the Fermi level at the valence-band top, the formation energy came out at 1.01 eV or less at a charge of 0. A bound isn't a run's energy, but that of the next charge with a weakly bound carrier added.", "With the Fermi level at the valence-band top, the formation energy is 1.44 eV at a charge of +1. By these runs that charge is never stable, and in a larger cell the defect may not keep it.", "The remaining notes are on the crystal's structure and ground state.", "In r²SCAN+rVV10, a gap as narrow as this crystal's is often half the real one, or less."]}, "run_times": {"this_property": ["Our DFT code, r²SCAN single point, 2 runs (12 atoms): 10 s (36 k-points) and 18 s (108 k-points) on 4 vCPUs (AMD EPYC).", "Our DFT code, r²SCAN single point with band energies (12 atoms, 72 k-points, bands at 147 k-points): 20 s on 16 vCPUs (AMD EPYC).", "Our DFT code, r²SCAN single point with band energies, 3 runs (12 atoms, 72 k-points): from 13 s (bands at 4 k-points) to 19 s (bands at 31 k-points) on 4 vCPUs (AMD EPYC), summing to 49 s.", "Our DFT code, HSE06 single point with band energies (12 atoms, 72 k-points, bands at 2 k-points): 6.6 min on 16 vCPUs (AMD EPYC).", "Our DFT code, r²SCAN DFPT Γ-point phonons, permittivity and Born charges with their ground state (12 atoms, 72 k-points, 270-point k-mesh for the density and further k-points of its own for the field's response): 4.4 min on 16 vCPUs (AMD EPYC).", "pydefect, finite-size charge corrections, 23 runs: 2 to 3 s each on 4 vCPUs (AMD EPYC), summing to 48 s.", "Its runs, timed or not, include those on the perfect crystal, and any on an element, but not those behind its hull of competing phases."]}}